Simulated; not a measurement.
{"formula": "SrMg9In3", "space_group": "C2/m", "property": "optical response and colour of a metal", "method": {"name": "r²SCAN", "program": "dft", "known_error": "In our tests on 21 metals, its reflectance near 633 nm missed the measured one by 4 percentage points in the median, but by 19 to 28 in copper, TiN and AuAl₂, and in an earlier test by 38 in VN."}, "notes": ["The spectrum is that of independent particles, without local fields or spin–orbit coupling. The free electrons' damping isn't calculated, but taken as 0.1 eV. The transitions between bands are smeared by 0.1 eV, and their lifetimes, which would smooth peaks and dips, are left out.", "A reflectance is a flat surface's at normal incidence, and the colour is that of its mirror reflection in daylight. They and ε are means over polarisations. The film is free-standing and has that mean ε, and the sunlight is AM1.5G. The sphere is far smaller than the wavelength, and a value for a range is a mean over photon energy.", "The lowest plasmon is taken as the first energy at which ε₁ rises through zero with an ε₂ under 2, or under 5 if that zero is sharp. The strongest peak of energy loss can lie far higher. Over 8 eV ε₁ often grazes zero, so the plasmon can be many eV wide, and another zero could have counted. Its energy hasn't been tested against measurement."], "structure": {"cell": {"a": 6.024, "b": 14.504, "c": 7.87, "beta": 112.37}, "sites": [["Sr", "2a", 0, 0, 0], ["Mg", "2c", 0, 0, 0.5], ["Mg", "8j", 0.1088, 0.391, 0.2166], ["Mg", "8j", 0.1721, 0.178, 0.3554], ["In", "2d", 0, 0.5, 0.5], ["In", "4e", 0.25, 0.25, 0]], "relaxed_in": "r²SCAN", "starting_structure": "a calculated one from the Alexandria database"}, "values": {"unscreened_plasma_energy_of_free_electrons_eV": 4.86, "least_unscreened_plasma_energy_over_polarisations_eV": 4.14, "polarisation_of_plasmon_and_onset": "in the direction in which the crystal conducts best", "lowest_plasmon_eV": 10.95, "interband_onset_eV": null, "reflectance_percent": {"450 nm": 79, "550 nm": 79, "633 nm": 78, "650 nm": 78}, "permittivity_at_633_nm": {"ε1": -24, "ε2": 21}, "interband_ε2": {"0.5 eV": 125, "0.75 eV": 85, "1 eV": 55, "1.25 eV": 47, "1.5 eV": 37, "2 eV": 20, "3 eV": 6.4, "5 eV": 1.5}, "plasmonic_quality_−ε1/ε2_at_633_nm": 1.1, "colour_CIELAB": {"L*": 91, "a*": 0, "b*": 0, "C*": 1}, "sunlight_absorbed_by_an_opaque_piece_percent": 21, "daylight_through_a_10_nm_film_percent": 19, "width_of_hyperbolic_range_eV": 0.0, "absorption_of_a_small_sphere_in_water_um2_per_um3": {"400 to 700 nm": 9.3, "700 to 1350 nm": 2.4}, "mean_interband_ε2_from_800_to_2500_nm": 65}, "ground_state": {"method": "r²SCAN", "program": "dft", "energy_above_hull_meV_per_atom": 32, "magnetic_order": "none"}, "notes_on_the_results": {"notes": ["The free electrons' plasma energy is 4.86 eV (6.0 along a, 4.2 perpendicular to the ab plane and 4.1 along b). The plasmon is given for light polarised in the direction in which the crystal conducts best. With the transitions between bands, the lowest plasmon lies at 10.95 eV, where that polarisation's ε₁ rises through zero and ε₂, with the free electrons' part, is 0.08.", "For light polarised in the direction in which the crystal conducts best, the ε₂ of the transitions between bands is already over 1 at 0.3 eV, the lowest energy that is looked at, so no onset is given. A clear window, in which it stays under 1 just above the plasmon, is looked for only where the plasmon lies under 5 eV.", "At 633 nm, depending on the polarisation, the reflectance runs from 76 to 81%, a contrast of 5 points.", "The absorption of a small sphere of it in water has no strong, clear peak between 0.5 and 5 eV, but rises to 285 μm² per μm³ by 5 eV. The sphere's plasmon needs ε₁ near −3.5 and a small ε₂."]}, "run_times": {"this_property": ["r²SCAN single point with independent-particle optics (13 atoms, 240 k-points, 165 bands, k·p interpolation between the k-points): 80 s on 16 vCPUs (AMD EPYC)."]}}